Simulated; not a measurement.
{"formula": "Tl2GeSe3", "space_group": "P-1", "property": "dielectric response", "method": {"name": "r²SCAN perturbation theory for the field, and r²SCAN+rVV10 finite displacements for the vibrations, at 0 K", "program": "dft", "known_error": "In our tests against measurements, in r²SCAN, electronic permittivities of main-group and closed-shell compounds were typically 4% too high (65 crystals), and static ones from 20 to 40 were 16% off (20, mostly measured at room temperature)."}, "notes": ["In our tests on crystals that have gaps under 1.5 eV and no Pb or Bi, the electronic permittivity was up to 40% off.", "The indices and the reflectance, at normal incidence, hold well below the gap and above the vibrations, and the polarisability is by Clausius and Mossotti's relation. A single permittivity is a mean over directions, and the single index and the reflectance follow from the mean electronic permittivity. The principal indices are listed lowest first, and the birefringence is their spread.", "Tensors have x along a and y in the plane of a and b, and a Born tensor is that of the atom at its site's listed position, with a row for each direction of the field. An element's sites are numbered in the structure's order.", "The listed frequencies are harmonic, at Γ and transverse, with each degenerate set given once. Stability away from Γ wasn't calculated.", "The values leave out spin–orbit coupling.", "The remaining notes are on the crystal's structure and ground state.", "The gap in r²SCAN+rVV10 is typically 20 to 30% too narrow, by our tests."], "caution": "Some of these results are doubtful; see the notes after them.", "structure": {"cell": {"a": 6.893, "b": 6.885, "c": 8.728, "alpha": 91.09, "beta": 110.97, "gamma": 113.61}, "sites": [["Tl", "2i", 0.1126, 0.4422, 0.3322], ["Tl", "2i", 0.2503, 0.1778, 0.8938], ["Ge", "2i", 0.4318, 0.0483, 0.3126], ["Se", "2i", 0.2245, 0.9656, 0.4932], ["Se", "2i", 0.2357, 0.7755, 0.0794], ["Se", "2i", 0.4842, 0.6025, 0.7353]], "relaxed_in": "r²SCAN+rVV10", "starting_structure": "a calculated one from the Materials Project"}, "values": {"static_permittivity": 22.7, "electronic_permittivity": 8.5, "ionic_permittivity": 14.2, "refractive_index": 2.92, "principal_refractive_indices": [2.772, 2.836, 3.127], "birefringence": 0.355, "reflectance_below_the_gap": 0.239, "electronic_polarisability_Å3_per_formula_unit": 29.7, "static_permittivity_tensor": [[26.2, -2.7, -1.6], [-2.7, 17.4, -3.9], [-1.6, -3.9, 24.5]], "electronic_permittivity_tensor": [[7.82, 0.1, 0.22], [0.1, 8.15, -0.62], [0.22, -0.62, 9.53]], "born_charges_e": [{"site": "Tl1", "mean": 2.11, "tensor": [[2.14, -0.05, -0.12], [-0.1, 1.84, -0.08], [-0.11, -0.08, 2.35]]}, {"site": "Tl2", "mean": 2.06, "tensor": [[2.04, -0.03, 0], [-0.05, 1.76, -0.47], [-0.01, -0.47, 2.37]]}, {"site": "Ge", "mean": 2.58, "tensor": [[1.34, -0.26, 0.08], [-0.08, 2.89, -0.26], [0.18, -0.44, 3.52]]}, {"site": "Se1", "mean": -1.83, "tensor": [[-1.41, 0.08, 0.03], [-0.11, -1.59, 0.63], [0.05, 0.61, -2.5]]}, {"site": "Se2", "mean": -2.48, "tensor": [[-2.21, 0.06, 0.12], [0.1, -2.53, 0.38], [0.08, 0.1, -2.69]]}, {"site": "Se3", "mean": -2.44, "tensor": [[-1.91, 0.2, -0.11], [0.24, -2.37, -0.2], [-0.21, 0.28, -3.04]]}], "infrared_active_frequencies_cm-1": [26, 36, 38, 42, 53, 66, 68, 75, 93, 114, 123, 196, 257, 270, 301], "permittivity_that_each_adds": [0.08, 3.35, 3.85, 0.78, 1.21, 0.14, 1.58, 0.72, 0.61, 0.88, 0.26, 0.06, 0.4, 0.09, 0.2], "other_optical_frequencies_cm-1": [26, 29, 33, 36, 38, 45, 47, 62, 74, 86, 99, 109, 113, 143, 209, 214, 293, 301], "highest_polar_longitudinal_frequency_cm-1": 313}, "ground_state": {"method": "r²SCAN+rVV10", "program": "dft", "energy_above_hull_meV_per_atom": 0, "magnetic_order": "none"}, "notes_on_the_results": {"notes": ["The least direct gap is only 1.41 eV in r²SCAN+rVV10, whose gaps are usually too narrow, so the electronic permittivity and the figures that grow with it may be too large. In our tests r²SCAN's ε∞ was 7% above measurement in GaAs, but 29% in Cu₂O, whose band edge has d states.", "Of the 14.2 that the ions add to the mean permittivity, 3.85 comes from the vibration at 38 cm⁻¹ (kinetic energy 57% Tl and 34% Se), 3.35 from that at 36 cm⁻¹ (61% Tl and 30% Se) and 1.58 from that at 68 cm⁻¹ (51% Tl and 41% Se). The polar vibrations' mean frequency, weighted by what each adds and taken over inverse squares, is 46 cm⁻¹.", "The lowest optical vibration's kinetic energy is 87% Tl and 12% Se, and the highest one's 63% Ge and 37% Se.", "The structure's symmetry forbids piezoelectricity."]}, "run_times": {"this_property": ["r²SCAN+rVV10 finite-difference Γ-point phonons with their ground state (12 atoms, 80 k-points): 3.3 min on 16 vCPUs (AMD EPYC).", "r²SCAN DFPT permittivity and Born charges with their ground state (12 atoms, 80 k-points, 180-point k-mesh for the density and further k-points of its own for the field's response): 4.5 min on 16 vCPUs (Intel Xeon).", "Together these used 2.1 vCPU-hours."]}}